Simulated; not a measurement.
{"formula": "SrBi2Nb2O9", "space_group": "Cmc2_1", "property": "band gap under pressure", "method": {"name": "r²SCAN, from cells of slightly less and more volume with the shape and atoms relaxed, at 0 K", "program": "dft", "known_error": "In our tests of r²SCAN on nine mostly stiff crystals without moments, the gap's dE/d ln V was on average 1.0 eV from the measured one and its dE/dP 7 meV per GPa, though a soft crystal's error per GPa can be many times that."}, "notes": ["The slopes leave out spin–orbit coupling, which can change them."], "caution": "Some of these results are doubtful; see the notes after them.", "structure": {"cell": {"a": 24.981, "b": 5.573, "c": 5.591}, "sites": [["Sr", "4a", 0, 0.25, 0], ["Bi", "8b", 0.1998, 0.2188, 0.078], ["Nb", "8b", 0.0835, 0.2504, 0.4966], ["O", "4a", 0, 0.297, 0.4636], ["O", "8b", 0.0675, 0.0188, 0.7378], ["O", "8b", 0.0847, 0.4754, 0.1987], ["O", "8b", 0.1567, 0.1833, 0.4613], ["O", "8b", 0.2501, 0.479, 0.2829]], "relaxed_in": "r²SCAN", "starting_structure": "a calculated one from the Materials Project"}, "values": {"gap_slope_with_pressure_meV_per_GPa": null, "gap_slope_with_log_volume_eV": null, "least_direct_gap_slope_with_log_volume_eV": null, "hydrostatic_bulk_modulus_GPa": 71.4}, "ground_state": {"method": "r²SCAN", "program": "dft", "energy_above_hull_meV_per_atom": 0, "band_gap_eV": 2.82, "band_gap_with_spin_orbit_eV": 2.84, "magnetic_order": "none"}, "notes_on_the_results": {"notes": ["With 2% less and more volume (steps of 0.02 in ln V), and the shape and atoms relaxed, the pressure changes by +1.49 and −1.37 GPa, which is a bulk modulus of 71.4 GPa. Each 1% of volume changes a by 0.41%, b by 0.23% and c by 0.36%.", "The r²SCAN gap changes by −35 meV when squeezed and by +57 meV when stretched. Those make no single slope. The squeezed side alone gives a dE/d ln V of 1.73 eV and the stretched side 2.86, and neither counts as a result.", "The least direct gap changes by −32 meV when squeezed and by +57 meV when stretched. Those make no single slope. The squeezed side alone gives a dE/d ln V of 1.62 eV and the stretched side 2.83, and neither counts as a result.", "The remaining notes are on the crystal's structure and ground state.", "Without spin–orbit coupling, a wide gap in r²SCAN of an oxide of Bi is typically within about 10% of the measured edge of absorption."]}, "run_times": {"this_property": ["r²SCAN relaxation in a fixed cell, 8 runs (28 atoms, 100 k-points): from 45 s (4 steps) to 2.7 min (7 steps) on 16 vCPUs, summing to 9.7 min.", "r²SCAN single point with band energies, 3 runs (28 atoms, 36 k-points): from 18 s to 37 s (both of those: bands at 27 k-points) on 16 vCPUs, summing to 74 s.", "Together these used 2.9 vCPU-hours."]}}